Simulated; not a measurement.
{"formula": "BaCoRhO6", "space_group": "P1", "property": "magnetic ground state among collinear orders", "method": {"name": "r²SCAN+U (U = 2.3 eV on Co)", "program": "dft", "known_error": "On oxides and halides with a U in our tests, it told rightly whether a magnet has a net moment or is an antiferromagnet in 158 of 184, missed measured ordered moments by 0.3 μB on average, and gave an order to 10 of 11 that really have none. Its competing phases and elements may have used any of our builds. Put on one zero, their energies agreed within 0.13 meV per atom in nine of ten, but about one magnetic run in fifty ended in another state."}, "notes": ["The moments are spins alone, and a site's is that within a sphere whose radius is about 0.4 of its atom's shortest bond. That holds only a third to three quarters of a 4d or 5d ion's spin.", "A label such as O1 counts that element's sites, in the structure's order.", "The crystal's structure is within 0.1 Å of space group P312.", "With a U, an order of the d orbitals can distort a crystal far more than it really does."], "caution": "Some of these results are doubtful; see the notes after them.", "values": {"magnetic_order": "antiferromagnetic", "kind_of_order_is_decided_in_this_method": true, "net_moment_μB_per_formula_unit": 0.0, "site_moments_μB": {"Co": [0.84, -0.84], "Rh": [1.05, -1.05], "O1": [0.22, -0.22], "O6": [0.3, -0.3], "O5": [0.25, -0.25], "O4": [0.31, -0.31], "O2": [0.19, -0.19]}, "list_of_orders": [{"order": "spins opposed in all of the Co–Rh pairs at 2.90 Å, all at 2.94 Å and all of the Co–Co pairs at 5.76 Å", "energy_meV_per_magnetic_atom": -2.2}, {"order": "the ground state's order (spins opposed in half of the Co–Rh pairs at 2.90 Å, none at 2.94 Å and none of the Co–Co pairs at 5.76 Å)", "energy_meV_per_magnetic_atom": -0.2}, {"order": "Co opposed to Rh (spins opposed in all of the Co–Rh pairs at 2.90 Å, all at 2.94 Å and none of the Co–Co pairs at 5.76 Å)", "energy_meV_per_magnetic_atom": 0}]}, "structure": {"cell": {"a": 4.994, "b": 5.038, "c": 5.786, "alpha": 89.84, "beta": 89.55, "gamma": 60.61}, "sites": [["Ba", "1a", 0, 0, 0], ["Co", "1a", 0.3301, 0.3272, 0.5013], ["Rh", "1a", 0.6652, 0.6685, 0.5013], ["O", "1a", 0.0071, 0.6154, 0.3177], ["O", "1a", 0.0115, 0.3771, 0.6843], ["O", "1a", 0.3742, 0.0157, 0.3205], ["O", "1a", 0.3749, 0.6124, 0.6815], ["O", "1a", 0.6132, 0.0041, 0.687], ["O", "1a", 0.6191, 0.3737, 0.323]], "relaxed_in": "r²SCAN+U (U = 2.3 eV on Co)", "starting_structure": "a calculated one from the Alexandria database"}, "ground_state": {"method": "r²SCAN+U", "program": "dft", "energy_above_hull_meV_per_atom": 93}, "notes_on_the_results": {"notes": ["By their coarse meshes of k-points, the list's energies can be several meV off.", "The crystal's relaxation began in space group P312 with 9 atoms in the primitive cell, and didn't keep that symmetry.", "Spins are opposed in half of the Co–Rh pairs at 2.89 Å and in none at 2.93 Å. The spins form (010) layers 1.5 to 2.9 Å apart, two up and two down.", "This is the lowest state found from 18 collinear starts. The list's distances and energies, per Co or Rh atom, are from rougher runs with fewer k-points, on the structure relaxed from parallel spins. With the two compared states relaxed and with the full k-points, this state lies 4.9 meV per Co or Rh atom below the state that parallel spins led to. The order that is lowest in the list has no final run to set against this one, so the pattern of the opposed spins is in doubt. Some spins of a parallel start turned over by themselves, so there is no relaxed parallel state to compare with. The list leaves out further states, from +0.6 up. In the list, the state at 0 is a metal.", "The electrons with a U may settle in several states, and this is the lowest that a search found in this cell. The orbitals with a U have less symmetry than the starting structure, and the atoms were free to follow. A run that starts from free atoms' orbitals, with high parallel spins, ends instead in a metal. That lies 21 meV per atom above the lowest state that a search of the orbitals finds, with both on a starting guess that a learned potential had relaxed and DFT hadn't.", "The crystal has moments on Rh, which has no U, and in our tests on such compounds the gap in r²SCAN+U was typically a third of HSE06's.", "The ground state leaves out spin–orbit coupling, which is strong on Rh, and can change or remove the moments, and with them the order and any gap."]}}